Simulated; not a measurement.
{"formula": "CePdCuGe2", "space_group": "I-4m2", "property": "Bader charges", "method": {"name": "r²SCAN, with Bader's analysis of the density", "program": "our DFT code", "known_error": "In our tests on over 100 crystals, our DFT code's and VASP's mean charges of an element differed by 0.01 e in the median, and by about 0.3 e at most, in perchlorates, where our DFT code's match a calculation with all the electrons."}, "notes": ["A Bader charge is not an oxidation state: in a salt it's usually smaller, and in an alloy it also counts how the atoms share the space.", "Our own script averages the atoms' charges, and gives any maximum of the density on a bond between two like atoms of a non-metal or metalloid to those atoms.", "Electrons between the atoms, as in an electride, count as an atom's unless the density has a maximum there.", "The remaining notes are on the crystal's structure and ground state.", "r²SCAN leaves the 4f electron of trivalent Ce at the Fermi level, which can make an insulator a metal. A partly filled 4f shell has several states in r²SCAN, and a calculation can end in one that is up to 0.1 eV per atom above the lowest.", "r²SCAN can give a metal moments that are too large, or that the real one lacks, and can choose the wrong order."], "values": {"mean_charges_e": {"Ce": 1.56, "Pd": -0.68, "Cu": -0.09, "Ge": -0.39}, "mean_basin_volumes_Å3": {"Ce": 20.8, "Pd": 19.3, "Cu": 14.3, "Ge": 18.8}}, "structure": {"cell": {"a": 4.251, "c": 10.177}, "sites": [["Ce", "2a", 0, 0, 0], ["Pd", "2c", 0, 0.5, 0.25], ["Cu", "2d", 0, 0.5, 0.75], ["Ge", "4e", 0, 0, 0.3775]], "relaxed_in": "r²SCAN", "starting_structure": "a calculated one, made by putting other elements into a structure from the Materials Project or the Crystallography Open Database and relaxing it with the learned potential PET-OMat"}, "ground_state": {"method": "r²SCAN", "program": "our DFT code", "energy_above_hull_meV_per_atom": 4, "magnetic_order": "antiferromagnetic"}, "run_times": {"this_property": ["Our DFT code, r²SCAN single point with Bader charges (10 atoms, 512 k-points, spin-polarised): 84 s on 16 vCPUs (AMD EPYC)."]}}